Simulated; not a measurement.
{"formula": "AlAs", "space_group": "P6_3mc", "property": "self-trapping of a carrier as a small polaron", "of": {"carrier": "hole"}, "method": {"name": "r²SCAN supercell at one k-point, searched from several distortions in PBEsol, with the carrier's self-interaction avoided by taking its energy from an orbital of the distorted, neutral cell and its forces from a run with a twentieth of it", "program": "VASP 6.6.1, with our DFT code for the permittivities", "known_error": "In 34 cases in oxides and halides, of which only three were free holes, it agreed with measurement on whether a carrier traps itself."}, "notes": ["A starting distortion around a single atom was calculated for As, and for no other element.", "The remaining notes are on the crystal's structure and ground state.", "The gap in r²SCAN is typically 20 to 30% too narrow, by our tests."], "values": {"trapping_energy_eV": 0.0}, "structure": {"cell": {"a": 4.007, "c": 6.586}, "sites": [["Al", "2b", "1/3", "2/3", 0], ["As", "2b", "1/3", "2/3", 0.3744]], "relaxed_in": "r²SCAN", "starting_structure": "a calculated one from the Alexandria database"}, "ground_state": {"method": "r²SCAN", "program": "our DFT code", "energy_above_hull_meV_per_atom": 6, "magnetic_order": "none"}, "notes_on_the_results": {"notes": ["The supercell has 48 atoms, and its images lie 10.4 Å apart. In that cell, at one mean-value k-point, away from Γ, VASP relaxed one starting distortion with PBEsol, in which it never bound the hole, and then that one with r²SCAN. In r²SCAN, at that k-point, the undistorted cell's highest filled orbital is 90% on As and 10% on Al, counting only what lies within spheres about the atoms.", "No self-trapped hole was found. From the likeliest starting structure it spread too far to count as localised in both functionals, even when the forces that it exerts on the atoms were artificially increased. So the trapping energy is given as 0. A large polaron, wider than the cell, isn't ruled out.", "The remaining notes are on the crystal's structure and ground state.", "The crystal lies 6 meV per atom above another structure of this formula, a measured one (COD 1540257) in space group F-43m."]}, "run_times": {"this_property": ["Our DFT code, r²SCAN single point (4 atoms, 144 k-points): 5 s on 4 vCPUs (Intel Xeon).", "Our DFT code, r²SCAN DFPT Γ-point phonons, permittivity and Born charges with their ground state (4 atoms, 196 k-points, 600-point k-mesh for the density and further k-points of its own for the field's response): 38 s on 4 vCPUs (AMD EPYC)."]}}